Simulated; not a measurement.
{"formula": "Ag2CoV2S6", "space_group": "C2/m", "property": "orbital make-up of the electronic states", "method": {"name": "r²SCAN, with Löwdin's projections of the states", "program": "our DFT code", "known_error": "In our tests on 61 crystals, our DFT code and VASP agreed within 0.05 eV on a centre and 1 point on a share nine times in ten, but another choice of orbitals often changes a share by 10 to 60% of itself, and typically moves a centre by 0.1 eV, or by 0.3 for an early metal's d and 0.7 for a metal's p."}, "notes": ["Our DFT code projects the states on free atoms' orbitals, made orthogonal by Löwdin's method, and our own script averages over energy, so counts and shares are approximate.", "A shell's centre is the mean energy of the middle 80% of its filled states, over all its element's atoms, and its marks are the means around their 10% and 90% points. Its count includes its share of the bonds, so a formally empty shell has one too.", "Energies are from the valence-band top, and states are counted down to −12 eV, or −17 for V 3d and S 3p. A shell may have gaps between its marks, so its centre is a mean and needn't be a level. Weight in a distant band can pull a mark far out, and the centre too.", "The shares of the highest filled and the lowest empty state are means over any states that are degenerate with them. Those within 0.3 eV can differ, since a flatter band nearby can outweigh that state.", "The rest of the states lies in shells that aren't named, such as most elements' outer s, or in no orbital, as between the atoms. Most metals' empty p shells aren't projected on, so their neighbours' counts and shares take in part of that weight.", "The remaining notes are on the crystal's structure and ground state.", "r²SCAN can choose the wrong magnetic order, or give one to a crystal that really has none."], "caution": "The crystal's structure or ground state is in some doubt; see the notes after the results.", "structure": {"cell": {"a": 14.745, "b": 10.121, "c": 5.845, "beta": 102.93}, "sites": [["Ag", "4g", 0, 0.159, 0], ["Ag", "4h", 0, 0.3503, 0.5], ["Co", "4i", 0.2488, 0, 0.274], ["V", "8j", 0.2464, 0.1435, 0.7427], ["S", "4i", 0.1429, 0, 0.518], ["S", "4i", 0.3421, 0, 0.0011], ["S", "8j", 0.1618, 0.3344, 0.5363], ["S", "8j", 0.165, 0.1633, 0.055]], "relaxed_in": "r²SCAN", "starting_structure": "a calculated one from the Alexandria database"}, "values": {"filled_shells": {"Ag 4d": {"electrons_per_atom": 9.8, "centre_eV": -3.74, "lower_mark_eV": -5.1, "upper_mark_eV": -2.5}, "Co 3d": {"electrons_per_atom": 7.6, "centre_eV": -1.85, "lower_mark_eV": -4.2, "upper_mark_eV": -0.7}, "V 3d": {"electrons_per_atom": 3.7, "centre_eV": -2.19, "lower_mark_eV": -6.2, "upper_mark_eV": -0.2}, "S 3p": {"electrons_per_atom": 4.6, "centre_eV": -3.37, "lower_mark_eV": -5.6, "upper_mark_eV": -1.2}}, "shares_within_0.3_eV_of_the_valence_band_top_percent": {"V 3d": 59, "S 3p": 27, "Co 3d": 9, "Ag 4d": 1, "the rest": 4}, "shares_within_0.3_eV_of_the_conduction_band_bottom_percent": {"V 3d": 74, "S 3p": 14, "Co 3d": 7, "Ag 4d": 1, "the rest": 5}, "shares_of_the_highest_filled_state_percent": {"V 3d": 62, "S 3p": 28, "Co 3d": 7, "Ag 4d": 1, "the rest": 3}, "shares_of_the_lowest_empty_state_percent": {"V 3d": 84, "S 3p": 8, "Co 3d": 7, "the rest": 2}, "other_spins_edge_below_the_valence_band_top_eV": 0.02, "other_spins_edge_above_the_conduction_band_bottom_eV": 0.52, "top_and_bottom_have_opposite_spins": false}, "ground_state": {"method": "r²SCAN", "program": "our DFT code", "energy_above_hull_meV_per_atom": 45, "magnetic_order": "ferromagnetic", "kind_of_order_is_decided_in_this_method": false}, "notes_on_the_results": {"notes": ["The remaining notes are on the crystal's structure and ground state.", "The crystal's relaxation began in space group C2/m with 11 atoms in the primitive cell, and didn't keep that symmetry.", "The magnetic order is undecided, since an order that lay near or below parallel spins in rougher runs has no final run on this structure.", "Without a U, the gap in r²SCAN of a compound with moments on an open d shell can be several times too narrow."]}, "run_times": {"this_property": ["Our DFT code, r²SCAN single point with density of states (44 atoms, 4×4×4 k-mesh, 8×8×8 k-mesh for the density of states, spin-polarised): 8.8 min on 16 vCPUs (AMD EPYC)."]}}